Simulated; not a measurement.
{"formula": "Hf2Ni2Al", "space_group": "P4/mbm", "property": "relaxed structure and formation energy", "method": {"name": "r²SCAN", "program": "dft", "known_error": "On alloys and other crystals with few anions or none in our tests, it missed measured formation enthalpies by 0.05 eV per atom and volumes by 1.5% on average. Its competing phases and elements may have used any of our builds. Put on one zero, their energies agreed within 0.13 meV per atom in nine of ten, but about one magnetic run in fifty ended in another state."}, "notes": ["A learned potential took the relaxation's first steps, and DFT finished it. No distortion of lower symmetry was looked for, except any that an order of spins or orbitals brings, so the crystal may be unstable against one.", "The values with spin–orbit coupling rest on a further run, with no atom moved. All the others leave it out.", "The hull is built from a list of measured and predicted phases of these elements, in the same method. Most of those were relaxed by a learned potential and then loosely by DFT, which in a few left the potential's cell as it was.", "In our tests the cohesive energies of 22 transition metals missed by 0.4 eV per atom on average, and a compound carries its elements' errors in proportion.", "The states at the Fermi level are averaged over about 0.1 eV.", "The formation energy is relative to hcp Hf, ferromagnetic fcc Ni and fcc Al.", "Our list of phases has no other structure of this formula, so none was compared."], "values": {"formation_energy_eV_per_atom": -0.588, "energy_above_hull_meV_per_atom": 17, "cohesive_energy_eV_per_atom": 5.71, "band_gap_eV": 0.0, "states_at_fermi_level_per_eV_per_atom": 0.58, "unenhanced_sommerfeld_coefficient_mJ_per_K2_per_mol_of_atoms": 1.36, "density_g_per_cm3": 10.54, "volume_Å3_per_atom": 15.8, "magnetic_order": "none", "formation_energy_with_spin_orbit_eV_per_atom": -0.592, "band_gap_with_spin_orbit_eV": 0.0, "states_at_fermi_level_with_spin_orbit_per_eV_per_atom": 0.6, "dimensions_of_bonding": 3, "is_polar": false, "nearest_neighbours_Å": {"Ni–Ni": 2.5, "Hf–Ni": 2.57, "Ni–Al": 2.74}, "neighbours": {"Hf": "6 Ni (2 at 2.57 and 4 at 2.66 Å), 4 Al at 3.05 Å and 3 Hf (2 at 3.26 and 1 at 3.36 Å)", "Ni": "1 Ni at 2.50 Å, 6 Hf (2 at 2.57 and 4 at 2.66 Å) and 2 Al at 2.74 Å", "Al": "4 Ni at 2.74 Å, 8 Hf at 3.05 Å and 2 Al at 3.26 Å"}, "lowest_mixture_of_other_formulas": [{"formula": "HfNiAl", "space_group": "P-62m", "share_of_atoms": 0.6, "formation_energy_eV_per_atom": -0.674, "structure_is_from": "the Materials Project"}, {"formula": "HfNi", "space_group": "Cmcm", "share_of_atoms": 0.4, "formation_energy_eV_per_atom": -0.5, "structure_is_from": "the Materials Project"}], "energy_above_that_mixture_meV_per_atom": 17}, "structure": {"cell": {"a": 6.958, "c": 3.264}, "sites": [["Hf", "4g", 0.1707, 0.6707, 0], ["Ni", "4h", 0.3728, 0.8728, 0.5], ["Al", "2b", 0, 0, 0.5]], "relaxed_in": "r²SCAN", "before_relaxation": {"source": "a calculated one from the Alexandria database", "space_group": "P4/mbm", "cell": {"a": 6.994, "c": 3.29}, "sites": [["Hf", "4g", 0.171, 0.671, 0], ["Ni", "4h", 0.3725, 0.8725, 0.5], ["Al", "2b", 0, 0, 0.5]]}}, "notes_on_the_results": {"notes": ["The relaxed crystal is itself among the listed phases, one built by analogy with a form of Hf₂Ni₂In.", "No lower state came from starting with parallel or opposed spins."]}, "run_times": {"relaxation_and_ground_state": ["The learned potential PET-OMat, first guess at the structure, which DFT may not use (10 atoms): 11 s on 4 vCPUs (AMD EPYC).", "r²SCAN single point, 10 runs: from 12 s (10 atoms, 192 k-points, light settings) to 1.9 min (20 atoms, 96 k-points, spin-polarised, light settings) on 4 vCPUs (Intel Xeon), summing to 9.3 min.", "r²SCAN single point (20 atoms, 96 k-points, spin-polarised, light settings): 28 s on 16 vCPUs (Intel Xeon).", "r²SCAN relaxation (10 atoms, 252 k-points, 5 steps): 30 s on 4 vCPUs (Intel Xeon).", "r²SCAN single point with band energies (10 atoms, 256 k-points, bands at 158 k-points): 7 s on 16 vCPUs (AMD EPYC).", "r²SCAN single point with density of states (10 atoms, 108 k-points, 864-point k-mesh for the density of states): 46 s on 4 vCPUs (Intel Xeon).", "r²SCAN+SOC single point with density of states (10 atoms, 108 k-points, 864-point k-mesh for the density of states): 44 s on 16 vCPUs (Intel Xeon).", "Together these used 64 vCPU-minutes."]}}